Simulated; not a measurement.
{"formula": "Ag5AsSe6", "space_group": "C2/m", "property": "band gap", "method": {"name": "HSE06, without phonons or spin–orbit coupling", "program": "dft", "known_error": "In our tests HSE06 closed several narrow gaps, of up to 0.3 eV, and an optical one of 0.75 eV. A zero can also be false where the real crystal has a lower symmetry."}, "notes": ["The calculation keeps the crystal's symmetry, so it could miss a gap that needs orbitals or charges to order, or atoms to pair."], "values": {"band_gap_eV": 0.0}, "structure": {"cell": {"a": 6.845, "b": 11.588, "c": 6.783, "beta": 110.73}, "sites": [["Ag", "2a", 0, 0, 0], ["Ag", "4g", 0, 0.3418, 0], ["Ag", "4h", 0, 0.1721, 0.5], ["As", "2d", 0, 0.5, 0.5], ["Se", "4i", 0.2382, 0, 0.7166], ["Se", "8j", 0.2256, 0.3377, 0.7593]], "relaxed_in": "r²SCAN", "starting_structure": "a calculated one from the Alexandria database"}, "ground_state": {"method": "r²SCAN", "program": "dft", "energy_above_hull_meV_per_atom": 48, "band_gap_eV": 0.0, "magnetic_order": "none"}, "run_times": {"this_property": ["HSE06 single point with band energies (12 atoms, 63 k-points, bands at 14 k-points): 2.7 min on 16 vCPUs (Intel Xeon).", "HSE06 single point (12 atoms, 63 k-points): 19 s on 16 vCPUs (AMD EPYC).", "Together these used 48 vCPU-minutes."]}}